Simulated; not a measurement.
{"formula": "CsOsWO6", "space_group": "Imma", "property": "band gap", "method": {"name": "HSE06, without phonons or spin–orbit coupling", "program": "dft", "known_error": "In our one test on a magnet of a 4d or 5d metal HSE06's gap was about 2 eV wider than the measured one, and in 44 magnetic insulators of 3d metals it missed by 0.7 eV on average."}, "notes": ["Spin–orbit coupling, which is left out, may change this gap.", "Coordinates of k are in the reciprocal axes of the conventional cell.", "The remaining notes are on the crystal's structure and ground state.", "The magnetic orders were compared without spin–orbit coupling, which is strong on Os, and can change which is lowest.", "r²SCAN can choose the wrong magnetic order, or give one to a crystal that really has none."], "values": {"band_gap_eV": 1.79, "gap_type": "indirect", "valence_top_at": "zone-boundary point k = (0.5, 0, 0.5)", "conduction_bottom_at": "Γ", "least_direct_gap_eV": 1.98, "least_direct_gap_at": "zone-boundary point k = (0.5, 0, 0.5)", "band_gap_with_spin_orbit_eV": null}, "structure": {"cell": {"a": 7.207, "b": 7.292, "c": 10.299}, "sites": [["Cs", "4e", 0, 0.25, 0.6208], ["Os", "4c", 0.25, 0.25, 0.25], ["W", "4a", 0, 0, 0], ["O", "4e", 0, 0.25, 0.3093], ["O", "4e", 0, 0.25, 0.938], ["O", "16j", 0.1875, 0.0639, 0.1211]], "relaxed_in": "r²SCAN", "starting_structure": "a calculated one from the Alexandria database"}, "ground_state": {"method": "r²SCAN", "program": "dft", "energy_above_hull_meV_per_atom": 0, "band_gap_eV": 0.7, "band_gap_with_spin_orbit_eV": 0.34, "magnetic_order": "antiferromagnetic"}, "notes_on_the_results": {"notes": ["HSE06 with spin–orbit coupling isn't set up here for magnets. The change that the coupling makes in r²SCAN would leave a gap of 1.43 eV, but what it does to this partly filled shell there needn't hold in HSE06."]}, "run_times": {"this_property": ["HSE06 single point with band energies (18 atoms, 3×3×3 k-mesh, bands at 5 k-points, spin-polarised): 25 s on 16 vCPUs (AMD EPYC)."]}}